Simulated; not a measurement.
{"formula": "Ca2CrO4", "space_group": "Pna2_1", "property": "band gap", "method": {"name": "HSE06, without phonons or spin–orbit coupling", "program": "dft", "known_error": "In our tests on 44 magnetic insulators of 3d metals, HSE06 missed the measured gap, mostly an edge of absorption, by 0.7 eV on average, and was usually too wide."}, "notes": ["The least direct gap is taken within one spin.", "HSE06's band edges were sought on its k-mesh, at points where the ground state's bands lie at or near their edges, and where its own levels pointed to a narrower gap. So a place that symmetry doesn't fix is usually taken from those bands, and is only rough.", "Excitations within a partly filled d shell can absorb light far below this gap.", "Coordinates of k are in the reciprocal axes of the conventional cell.", "The remaining notes are on the crystal's structure and ground state.", "r²SCAN+U can choose the wrong magnetic order, or give one to a crystal that really has none."], "caution": "The crystal's structure or ground state is in some doubt; see the notes after the results.", "structure": {"cell": {"a": 13.413, "b": 5.565, "c": 9.572}, "sites": [["Ca", "4a", 0.0481, 0.2228, 0], ["Ca", "4a", 0.1201, 0.1827, 0.3551], ["Ca", "4a", 0.1288, 0.7267, 0.7774], ["Ca", "4a", 0.2031, 0.6769, 0.1274], ["Cr", "4a", 0.0294, 0.2772, 0.6449], ["Cr", "4a", 0.2264, 0.6758, 0.4899], ["O", "4a", 0.0169, 0.0613, 0.7749], ["O", "4a", 0.0272, 0.457, 0.2128], ["O", "4a", 0.0474, 0.7832, 1.0001], ["O", "4a", 0.1217, 0.8568, 0.5307], ["O", "4a", 0.1474, 0.3736, 0.5796], ["O", "4a", 0.1911, 0.115, 0.1317], ["O", "4a", 0.1988, 0.4394, 0.9256], ["O", "4a", 0.2409, 0.4922, 0.3386]], "relaxed_in": "r²SCAN+U (U = 1 eV on Cr)", "starting_structure": "a calculated one from the Materials Project"}, "values": {"band_gap_eV": 3.47, "gap_type": "between opposite spins", "valence_top_at": "zone-boundary point k = (0, 0.5, 0.5)", "conduction_bottom_at": "zone-boundary point k = (0.5, 0.5, 0.5)", "least_direct_gap_eV": 3.71, "least_direct_gap_at": "near k = (0, 0.43, 0.24)", "sizes_of_the_largest_moments_within_atomic_spheres_μB": {"Cr": 1.57}}, "ground_state": {"method": "r²SCAN+U", "program": "dft", "energy_above_hull_meV_per_atom": 28, "band_gap_eV": 1.82, "magnetic_order": "ferrimagnetic", "kind_of_order_is_decided_in_this_method": false}, "notes_on_the_results": {"notes": ["The valence top is in the spin of the positive moments, and the conduction bottom in the other.", "At their nearest, the two edges' k-points lie 0.23 Å⁻¹ apart.", "The remaining notes are on the crystal's structure and ground state.", "The magnetic order is undecided, since the lowest states are too close to rank with confidence."]}, "run_times": {"this_property": ["HSE06 single point with band energies (56 atoms, 8 k-points, bands at 5 k-points, spin-polarised): 2.4 min on 32 vCPUs (AMD EPYC)."]}}